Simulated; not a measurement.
{"formula": "TlTm(SO4)2", "space_group": "C2/m", "property": "electric field gradients and quadrupole couplings", "method": {"name": "r²SCAN", "program": "our DFT code", "known_error": "In our tests on 74 crystals, 83 quadrupole couplings of various elements lay typically 10% from the measured ones, and within 25% four times in five, though small ones can be far off."}, "notes": ["The gradients are for atoms at rest. Vzz is the tensor's principal value of largest size. A coupling is the size of eQVzz/h, for the isotope's tabulated quadrupole moment Q (Stone, IAEA, INDC(NDS)-0833, 2021). A site's number counts its element's sites in the structure's order.", "Spin–orbit coupling is left out, which can move the gradients at and beside Tl. In our tests it moved some heavy elements' by next to nothing, and Bi's in Bi₂Se₃ by over half.", "We haven't compared a gradient at Tl with measurement, so the known error doesn't cover it.", "Any hyperfine field from the 4f moments of Tm is left out.", "The remaining notes are on the crystal's structure and ground state.", "Tm is calculated as trivalent, with its 4f electrons held in the core, so their moment and levels are left out. Its PAW file is pslibrary's, regenerated with an added f projector that was set by agreement with VASP.", "Tm's empty 4f level may really lie below the conduction band, and narrow the gap.", "The gap in r²SCAN is usually too narrow, unless a real 4f level lies inside it.", "With spin–orbit coupling a gap in r²SCAN is usually too narrow, so it needn't be nearer the real one than the gap without.", "The ground state's values with spin–orbit coupling are our DFT code's without it, plus the changes that VASP finds in r²SCAN, since our DFT code can't add it with our PAW files that hold 4f electrons in the core."], "caution": "The crystal's structure or ground state is in some doubt; see the notes after the results.", "structure": {"cell": {"a": 8.885, "b": 5.429, "c": 8.307, "beta": 93.07}, "sites": [["Tl", "2a", 0, 0, 0], ["Tm", "2c", 0, 0, 0.5], ["S", "4i", 0.3614, 0, 0.7158], ["O", "4i", 0.231, 0, 0.5968], ["O", "4i", 0.3162, 0, 0.8806], ["O", "8j", 0.0457, 0.2784, 0.316]], "relaxed_in": "r²SCAN", "starting_structure": "a calculated one from the Alexandria database"}, "values": {"sites": {"Tl": {"Vzz_1e21_V_per_m2": -3.32, "asymmetry": 0.01}, "Tm": {"Vzz_1e21_V_per_m2": null}, "S": {"Vzz_1e21_V_per_m2": -3.05, "asymmetry": 0.11, "isotope": "33S", "quadrupole_coupling_size_MHz": 5.11, "highest_NQR_line_MHz": 2.56}, "O1": {"Vzz_1e21_V_per_m2": 13.9, "asymmetry": 0.02, "Vzz_axis": "towards a neighbouring S", "isotope": "17O", "quadrupole_coupling_size_MHz": 8.59, "highest_NQR_line_MHz": 2.58}, "O2": {"Vzz_1e21_V_per_m2": 12.8, "asymmetry": 0.04, "Vzz_axis": "towards a neighbouring S", "isotope": "17O", "quadrupole_coupling_size_MHz": 7.9, "highest_NQR_line_MHz": 2.37}, "O3": {"Vzz_1e21_V_per_m2": 13.8, "asymmetry": 0.05, "Vzz_axis": "towards a neighbouring S", "isotope": "17O", "quadrupole_coupling_size_MHz": 8.55, "highest_NQR_line_MHz": 2.56}}}, "ground_state": {"method": "r²SCAN", "program": "our DFT code", "energy_above_hull_meV_per_atom": 0, "magnetic_order_without_4f_moments": "none"}, "notes_on_the_results": {"notes": ["In 10²¹ V/m², Vzz comes out as −4.85 (asymmetry 0.38) at Tm. That isn't given as a value, since the 4f electrons are frozen as a round shell, which leaves out their own gradient.", "By Löwdin's projections, O1's p orbital along the axis of Vzz holds 1.45 electrons, and the two across it 1.79 each on average; O2's p orbital along the axis of Vzz holds 1.44 electrons, and the two across it 1.76 each on average; O3's p orbital along the axis of Vzz holds 1.44 electrons, and the two across it 1.79 each on average. These counts move charge from anions to cations, so they compare only between sites with like neighbours, and to about 0.03 electron. In our tests such counts followed large changes of a gradient, but not always those of about 10%.", "The remaining notes are on the crystal's structure and ground state.", "The ground state's band edges weren't searched for again with spin–orbit coupling, so its gap with that may be too wide."]}, "run_times": {"this_property": ["Our DFT code, r²SCAN single point with electric field gradients (12 atoms, 196 k-points): 18 s on 4 vCPUs (Intel Xeon).", "Our DFT code, r²SCAN single point (12 atoms, 196 k-points): 30 s on 4 vCPUs (Intel Xeon).", "Together these used 3.2 vCPU-minutes."]}}